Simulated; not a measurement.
{"formula": "AgAsTeO6", "space_group": "P-31c", "property": "point defect", "of": {"defect": "O vacancy"}, "method": {"name": "DD-RSH-CAM supercell at one k-point, with the atoms held where r²SCAN left them after a search in PBEsol, and corrected for its size", "program": "VASP 6.6.1, with our DFT code for the band gap and the permittivities, and pydefect 0.10.1 for the correction", "known_error": "Seven anion vacancies' levels were 0.2 eV from measured ones on average."}, "notes": ["Charges from +2 to 0 were calculated, in a supercell of 72 atoms whose images lie 10.0 Å apart. There, at one mean-value k-point, away from Γ, VASP relaxed five defect structures with PBEsol, and then, with r²SCAN, the best at each charge that the defect held. A relaxation stops, often at its first step in the second functional, once it is predicted to gain under 4 meV more in the first or 8 meV in the second, and that gain is counted. One that runs out of steps may have up to 50 meV left. The size correction (after Kumagai and Oba) uses a static permittivity of 6.1 to 10.9 by axis.", "In our tests on nine oxides of Zn, Cd or main-group metals, DD-RSH-CAM's gap was always wider than the measured one, by 0.7 eV on average. So this gap may be too wide, and levels may lie nearer one edge or both than is given.", "The remaining notes are on the crystal's structure and ground state.", "r²SCAN puts Cu's and Ag's filled d levels too high, so such a compound's gap is typically 0.8 to 1.5 eV too narrow, and can close."], "caution": "Some of these results are doubtful; see the notes after them.", "values": {"host_band_gap_eV": 3.82, "stable_charges": [0], "further_charges_may_be_stable": true, "transition_levels": []}, "structure": {"cell": {"a": 5.023, "c": 10.606}, "sites": [["Ag", "2b", 0, 0, 0], ["As", "2c", "1/3", "2/3", 0.25], ["Te", "2d", "2/3", "1/3", 0.25], ["O", "12i", 0.0135, 0.3848, 0.1504]], "relaxed_in": "r²SCAN", "starting_structure": "a calculated one from the Alexandria database"}, "ground_state": {"method": "r²SCAN", "program": "our DFT code", "energy_above_hull_meV_per_atom": 0, "magnetic_order": "none"}, "notes_on_the_results": {"notes": ["VASP then ran DD-RSH-CAM on one of the defect's structures and on the perfect cell, with the atoms held. Those are the states that were stable in r²SCAN or might become so, and the hybrid hasn't tested any other charge. The valence-band top is the perfect cell's highest level, moved by r²SCAN's step from its k-point to the true top, and the gap of 3.8 eV is DD-RSH-CAM's by our DFT code. These values leave out spin–orbit coupling, which narrows the ground state's gap by 0.05 eV. DD-RSH-CAM's share of exact exchange falls from 100% at short range to 25% at long range, which is the inverse of the crystal's electronic permittivity, and is half way between at 0.3 Å.", "The defect is neutral at every Fermi level, with no level found in the gap. No positive state was found to be stable in the gap. No negative state was found to be stable in the gap.", "Counting from the valence-band top, the study from r²SCAN's energies, in HSE06's gap of 2.1 eV, has no level in the gap.", "At a charge of 0, its nearest As (at first 1.85 Å away) moves about 0.5 Å outwards, and its nearest Te (at first 1.94 Å away) moves about 0.25 Å inwards.", "At a charge of 0, DD-RSH-CAM leaves a force of 1.7 eV/Å, net of any in the perfect cell, on an atom, so that state might gain up to some tenths of an eV by relaxing.", "No run was made at a negative charge, since the search stops where PBEsol shows no level of the defect's own for more electrons, so such a state isn't ruled out."]}, "run_times": {"this_property": ["Our DFT code, r²SCAN DFPT permittivity and Born charges with their ground state (18 atoms, 108 k-points, further k-points of its own for the field's response): 54 s on 16 vCPUs (AMD EPYC).", "Our DFT code, RPA@r²SCAN dielectric matrix at one q-point with its ground state (18 atoms, 4 k-points, 967 empty bands, 150 eV screening cutoff): 25 s on 16 vCPUs (Intel Xeon).", "Our DFT code, DD-RSH-CAM single point (18 atoms, 75 k-points): 66 s on 16 vCPUs (Intel Xeon).", "Our DFT code, DD-RSH-CAM's screened stand-in single point with band energies (18 atoms, 75 k-points, bands at 3 k-points): 3.5 min on 16 vCPUs (Intel Xeon).", "Our DFT code, r²SCAN single point (18 atoms, 48 k-points): 11 s on 4 vCPUs (Intel Xeon).", "Our DFT code, HSE06 single point with band energies (18 atoms, 75 k-points, bands at 3 k-points): 97 s on 16 vCPUs (Intel Xeon).", "Our DFT code, r²SCAN single point with band energies (18 atoms, 108 k-points, bands at 4 k-points): 17 s on 4 vCPUs (Intel Xeon).", "Our DFT code, r²SCAN DFPT Γ-point phonons, permittivity and Born charges with their ground state (18 atoms, 108 k-points, further k-points of its own for the field's response): 1.8 min on 16 vCPUs (Intel Xeon).", "pydefect, finite-size charge corrections, 3 runs: 3 s each on 4 vCPUs (AMD EPYC), summing to 9 s.", "Its runs, timed or not, include those on the perfect crystal, and the semilocal search for the defect's structures."]}}